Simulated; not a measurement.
{"formula": "Nb2GeB", "space_group": "P6_3/mmc", "property": "Bader charges", "method": {"name": "r²SCAN, with Bader's analysis of the density", "program": "our DFT code", "known_error": "In our tests on over 100 crystals, our DFT code's and VASP's mean charges of an element differed by 0.01 e in the median, and by about 0.3 e at most, in perchlorates, where our DFT code's match a calculation with all the electrons."}, "notes": ["A Bader charge is not an oxidation state: in a salt it's usually smaller, and in an alloy it also counts how the atoms share the space.", "Our own script averages the atoms' charges, and gives any maximum of the density on a bond between two like atoms of a non-metal or metalloid to those atoms.", "Electrons between the atoms, as in an electride, count as an atom's unless the density has a maximum there."], "structure": {"cell": {"a": 3.288, "c": 12.734}, "sites": [["Nb", "4f", "1/3", "2/3", 0.5979], ["Ge", "2c", "1/3", "2/3", 0.25], ["B", "2a", 0, 0, 0]], "relaxed_in": "r²SCAN", "starting_structure": "a calculated one from the Open Quantum Materials Database"}, "values": {"mean_charges_e": {"Nb": 1.23, "Ge": -0.86, "B": -1.59}, "mean_basin_volumes_Å3": {"Nb": 13.7, "Ge": 19.8, "B": 12.4}}, "ground_state": {"method": "r²SCAN", "program": "our DFT code", "energy_above_hull_meV_per_atom": 101, "magnetic_order": "none"}, "run_times": {"this_property": ["Our DFT code, r²SCAN single point with Bader charges (8 atoms, 900 k-points): 31 s on 4 vCPUs (Intel Xeon)."]}}